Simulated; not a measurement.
{"formula": "MnCu4Sn", "space_group": "F-43m", "property": "surface energy and work function", "of": {"face": "(1 1 0)", "termination": "half a plane of Cu, with MnCu2Sn at 1.22 Å beneath it as cut"}, "method": {"name": "r²SCAN on a slab", "program": "dft", "known_error": "In our r²SCAN tests on four faces of Fe and Ni, work functions were 0.25 to 1.0 eV too low, and Fe's mean surface energy matched measurement; other magnets' are untested."}, "notes": ["The slab was started in the crystal's magnetic order, and no other was tried at the face.", "The surface stress is rough: in our test on one face of a metal, it went from 0.8 to 1.9 N/m with the mesh and the thickness.", "The moments are sizes, for each element's outermost atoms, however deep those lie. Each is within a sphere whose radius is about 0.4 of its atom's shortest bond, so a change in that bond at the face changes the value by that alone.", "The cut leaves half of one plane on each side, and a face that ends in a whole plane can have very different values.", "The cut breaks 23.6 Cu–Sn (2.87 to 2.88 Å), 17.7 Cu–Cu (2.46 Å), 17.7 Mn–Cu (2.87 Å) and 5.9 Mn–Sn (3.00 Å) bonds per nm², for the two new faces together.", "The slab is bare and stoichiometric. A learned potential (PET-OMat) chose its cut and starting positions, from which r²SCAN relaxed it. A reconstruction may have been missed, and no other thickness was tried.", "The values leave out spin–orbit coupling.", "The remaining notes are on the crystal's structure and ground state.", "r²SCAN can give a metal moments that are too large, or that the real one lacks, and can choose the wrong order."], "structure": {"cell": {"a": 6.924}, "sites": [["Mn", "4a", 0, 0, 0], ["Cu", "16e", 0.6256, 0.6256, 0.6256], ["Sn", "4c", 0.25, 0.25, 0.25]], "relaxed_in": "r²SCAN", "starting_structure": "a calculated one from the Materials Project", "slab": {"atoms": 60, "thickness_A": 12.2, "surface_cell": {"a": 8.48, "b": 8.48, "gamma": 70.5}}}, "values": {"surface_energy_J_per_m2": 1.41, "work_function_eV": 4.29, "tensile_surface_stress_averaged_over_directions_N_per_m": 1.2, "outer_atoms_move_out_from_slab_middle_A": {"Cu": -0.26}, "moment_within_spheres_of_topmost_atoms_μB": {"Mn": 4.26}, "their_moment_within_spheres_in_the_crystal_μB": {"Mn": 4.25}}, "ground_state": {"method": "r²SCAN", "program": "dft", "energy_above_hull_meV_per_atom": 5, "magnetic_order": "antiferromagnetic"}, "notes_on_the_results": {"notes": ["Another cut of this face gives 1.45 J/m², as the mean of its two sides."]}, "run_times": {"this_property": ["The learned potential PET-OMat, first guess at the structure, which DFT may not use (12 atoms): 6 s on 4 vCPUs (AMD EPYC).", "The learned potential PET-OMat, screening and relaxations of candidate slabs, 3 runs (at most 96 atoms): from 47 s (1 face) to 3.1 min (7 faces) on 16 vCPUs, summing to 4.8 min.", "r²SCAN relaxation in a fixed cell (24 atoms, 64 k-points, spin-polarised, cell with vacuum, 4 steps): 91 s on 4 vCPUs (Intel Xeon 6975P-C).", "r²SCAN relaxation in a fixed cell, 4 runs (spin-polarised, cell with vacuum, 5 steps): from 2.0 min (36 atoms, 32 k-points) to 4.5 min (60 atoms, 25 k-points) on 16 vCPUs, summing to 13 min.", "r²SCAN relaxation in a fixed cell (60 atoms, 25 k-points, spin-polarised, cell with vacuum, 5 steps): 11 s on one H100 GPU.", "r²SCAN single point, 9 runs (spin-polarised): from 48 s (24 atoms, 144 k-points, cell with vacuum) to 19 min (72 atoms, 36 k-points, cell with vacuum) on 16 vCPUs, summing to 66 min.", "r²SCAN single point (12 atoms, 1,296 k-points, spin-polarised): 6 s on one H100 GPU.", "r²SCAN single point (12 atoms, 1,323 k-points, spin-polarised): 2.2 min on 16 vCPUs (AMD EPYC).", "Together these used 23 vCPU-hours and 16 s of an H100.", "These runs were for 6 cuts of its faces together."]}}